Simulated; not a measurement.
{"film": "amorphous In–Ga oxide (In:Ga = 1:5)", "defect": "one added O", "series": "Added O atoms in amorphous In–Ga oxide (In:Ga = 1:5), from site to site", "method": "Plane-wave PAW DFT in our DFT code, at the one k-point (¼, ¼, ¼) and at the film's own fixed lattice. r²SCAN found the structures, with the middle of a smooth cutoff at 330 eV in the searches and then at 540 eV. HSE06, DD-PBE0 and HISS are single points at those structures, at 510 eV. DD-PBE0 has 1/ε∞ = 0.298 of exact exchange, by the film's calculated ε∞, and HISS is a double range-separated hybrid. An even number of electrons was relaxed without spin, and then tested for a lower magnetic state in r²SCAN, but in the hybrids only at a peroxide's saddles with a narrow gap. \"HSE06, relaxed\" is no single point, but has each structure converged again in HSE06. At each charge DFT relaxed starting structures about the site. Where a first round of those gave a form of the wanted sort, with an even number of electrons, a learned potential proposed more. The lowest form of that sort was taken, which needn't be the lowest in the cell. Where hops were searched, it then settled, step by step, into any lower minimum that it reaches with its charge kept, either over less than 0.2 eV or, if that minimum is no hop away, by a way no higher than its lowest hop. The film wasn't annealed about it. At −2 the added O is an oxide ion like the rest, and is taken to be the one that is left over when all O are matched to the perfect film's sites by the least movement. At 0 two O are bonded, as a peroxide. The first starts lay within about 3.5 Å of the chosen O, and were followed wherever they relaxed to. The charge −1, which has one hole within 4.2 Å of the added O, was searched from their forms. A single hole counts as trapped if two atoms have at least 0.45 of its spin in r²SCAN, by Hirshfeld's moments. r²SCAN tends to spread a hole, and to distort the film too little about it. It may find none where a hybrid would, and the hybrids' single points may bind one too weakly. That, or a missed form, would make the correlation energy U too low. So a hole was also relaxed in HSE06 directly, with the metals pushed back from one O near the defect, and the spin set there. It began from r²SCAN's lowest minimum, or from the form with no hole, and r²SCAN's starts may include its result. In \"HSE06, relaxed\", levels and comparisons between sites take the lower of the two forms, unless that hole went over 4.2 Å away. Where it's over 0.1 eV the lower, those comparisons leave out the other methods' values that involve this charge, as a film's means always do. They leave out those values in every method where HSE06's hole didn't stay at the defect, and r²SCAN's lies over 0.2 eV above one that spread or went elsewhere. A formation energy has the Fermi level at the same method's conduction edge, counts O from ½O₂ at rest, and has Kumagai and Oba's correction for a charge's images. A level (q/q′) is the Fermi level at which those charges' lowest forms tie. Unless they say otherwise, levels are counted from the same method's conduction edge in the perfect cell, with its atoms at rest, so a positive one is in the band. The valence edge is that cell's highest filled level, and a level under it means that the holes would rather be in the band. Two charges' forms may lie at different places, and what is calculated from both then includes the energy of that move. The edges are from a 2×2×2 mesh through Γ. Electrons that spread over more than a quarter of the atoms are the band's, and give no value. Atoms' charges and spins, lengths and harmonic wavenumbers are r²SCAN's, the last with all but the defect's own atoms held. A free energy adds the ideal gases, those atoms' modes and an O₂'s spin states, less the chosen O's three modes for each O of the film that those atoms include or replace, and no other change in the film's vibrations or edges. To see whether the glass itself had relaxed, each of r²SCAN's forms was undone and relaxed, which can miss a gain. A form one hop away wasn't, and may include one. It's the end of a hop that was recorded, and others may end lower. In, Ga and Zn count as bonded to O, F or N within 2.65, 2.35 and 2.5 Å, and to Cl within 0.35 more. Two anions are bonded within 2.1 Å, or 2.3 with Cl. A metal's count of O leaves out an added O₂. Its bond to O is broken or made if it passes that length by 0.15 Å on both sides. Coordinates are in Å from the middle of the defect's anions, or from the O that has most of a lone hole, as are a form's distances to the chosen site and to other forms. The film's change leaves out any atom that is added or taken out, with its bonds.", "film's_making": "The film is modelled by 8 cubic, periodic and stoichiometric cells of 180 atoms, with no surface and no hydrogen of their own. A learned potential cooled each from a melt, at 10 K/ps from 1,900 to 700 K, at no pressure. r²SCAN relaxed the cells to zero pressure, though a cube keeps a shear stress of about 1 GPa, and aged them: it put a vacancy (neutral, and +2) or a proton at each O, or a hydride beside each metal atom, relaxed, undid that and relaxed again, and kept any form that was over 0.04 eV lower with no O–O or metal–metal bond. A wider search can still find lower ones. A sputtered or ALD film isn't made so, and its structure may differ.", "known_errors": "At 30 sites of ten such defects in three compositions, r²SCAN's search was repeated with up to twice the starts and other random shakes. Of their 55 forms, 51 kept their energy within 0.05 eV. The other four differed by 0.3 to 0.5 eV (20 to 35% of r²SCAN's mean gap), two each way, so a search can miss a lower form. In cells four times as large, relaxed again in r²SCAN at the lower cutoff and with no new search, 55 formation energies moved by 0.13 eV, and 39 levels by 0.12 (root mean squares; both about 9% of that gap). Those of charged added O, of two holes and of two trapped electrons moved by up to 0.5. At the same structures, 16 r²SCAN levels differed in VASP by 0.04 eV, and 47 formation energies by 0.08 (root mean squares; 3 and 6% of that gap). From each method's conduction edge, 27 two-electron levels of added O, and of N, F or Cl in an O's place, lay on average 0.60 eV higher in r²SCAN than in the RPA with G₀W₀'s edge, and 0.42 higher in HSE06 (20 and 14% of G₀W₀'s gap). DD-PBE0's and HISS's differed from the RPA's by 2 and 4% of it (root mean squares).", "lab_check": "No energy or level of this defect in an amorphous film was compared with a measurement, so those and their trends with composition are unchecked. We found no sound measured energy of a peroxide of In, Ga or Zn. In crystals, the enthalpies of making Li₂O₂, SrO₂ and BaO₂ from their metals' oxides and O₂ were compared with measured ones, at 298 K and with r²SCAN's harmonic modes. HSE06's were too high by 0.29 eV for each added O (a root mean square; 49% of their size), which misses our bar of 0.2 eV, DD-PBE0's by 49%, HISS's by 41% and r²SCAN's by 27%. HSE06's changes between metals were off by 17% of the measured changes, within our bar of 50%. HSE06's gap of amorphous InGaZnO₄ is 21% under measured ones, and DD-PBE0's and HISS's are 8 to 9% over.", "cell": {"atoms": "In12 Ga60 O108", "side_Å": 12.96, "film's_density_g/cm³": 5.5}, "site": "cell 5, site 147, an O that was chosen at random, apart from its cell's others", "cell's_gap_eV": {"r²SCAN": 2.15, "HSE06": 3.26, "DD-PBE0": 4.45, "HISS": 4.27, "HSE06, relaxed": 3.32}, "calculated_static_permittivity_in_the_correction": 11.8, "charges": [{"charge": "0", "starting_structures": "54", "it_is": "a peroxide ion", "bonds": ["O–O at 1.459 Å"], "its_anions": [{"atom": "O", "its_metals_(and_how_many_O_each_has)": "Ga at 1.87 Å (4 O), Ga at 2.12 Å (5 O)", "Bader_charge_e": -0.75}, {"atom": "O", "its_metals_(and_how_many_O_each_has)": "Ga at 1.89 Å (4 O)", "Bader_charge_e": -0.67}], "from_the_chosen_site_Å": 3.06, "film's_change": {"furthest_move": "O by 0.71 Å", "move_over_0.5_Å": "1 O, 1 In and 1 Ga", "bonds_broken": "1 In–O and 3 Ga–O", "bonds_made": "1 Ga–O"}, "atoms_within_3.5_Å_xyz": "O 0.72 -0.13 -0.04; O -0.72 0.13 0.04; Ga -1.24 0.81 -1.65; Ga 1.02 -1.96 -0.33; Ga 1.83 1.57 0.55; O 0.52 1.76 1.87; Ga -1.85 -0.54 1.99; O -1.18 -2.27 1.44; O 0.16 0.88 -2.87; O -0.25 -2.69 -1.43; O 2.29 1.73 -1.26; O -3.15 -0.05 0.68; O -0.14 -0.72 3.16; O 2.58 -1.57 -1.25; In 2.10 -0.01 -2.52; O -2.43 -0.47 -2.22; O 1.35 -2.90 1.21; O -2.25 2.28 -1.31", "its_own_atoms'_wavenumbers_cm⁻¹": [934, 575, 522, 297, 252, 242], "formation_energy_eV": {"r²SCAN": 1.05, "HSE06": 1.24, "DD-PBE0": 1.23, "HISS": 1.17}, "to_add_for_a_free_energy_eV": {"against": "0.2 bar of O₂"}}, {"charge": "−1", "starting_structures": "18, of which 12 trapped their charge on other atoms", "its_anions": [{"atom": "O", "its_metals_(and_how_many_O_each_has)": "Ga at 1.86 Å (5 O), Ga at 1.93 Å (5 O)", "Bader_charge_e": -0.92, "spin": 0.61}], "atoms_with_at_least_0.1_of_the_hole's_spin": [{"atom": "O", "its_metals_(and_how_many_O_each_has)": "Ga at 1.86 Å (5 O), Ga at 1.93 Å (5 O)", "Bader_charge_e": -0.92, "spin": 0.61, "is_the_defect's_own_atom": true}, {"atom": "O", "its_metals_(and_how_many_O_each_has)": "Ga at 1.98 Å (5 O), Ga at 2.03 Å (5 O), Ga at 2.07 Å (5 O), In at 2.35 Å (6 O)", "Bader_charge_e": -1.19, "spin": 0.27, "from_the_first_Å": 2.29, "is_the_defect's_own_atom": false}], "from_the_chosen_site_Å": 5.23, "film's_change": {"furthest_move": "O by 1.26 Å", "move_over_0.5_Å": "4 O, 1 Ga and 1 In", "bonds_broken": "1 In–O and 3 Ga–O", "bonds_made": "2 In–O and 3 Ga–O"}, "atoms_within_3.5_Å_xyz": "O 0.00 0.00 0.00; Ga 0.31 -1.76 0.51; Ga 0.61 1.30 1.29; O 0.96 -0.50 2.02; O -1.22 -0.81 -2.07; O -0.87 2.46 1.09; O 2.17 -1.91 0.21; O 0.73 1.79 -2.24; O 1.97 2.33 0.34; O -0.98 -2.38 1.80; In 0.44 -0.06 -3.14; O -0.23 -3.18 -0.59; In -2.61 0.75 -2.13; Ga -1.58 -2.60 -1.72", "formation_energy_eV": {"r²SCAN": -0.3, "HSE06": -0.08, "DD-PBE0": -0.58, "HISS": -0.48, "HSE06, relaxed": -0.1}, "of_which_the_images'_correction_in_r²SCAN_eV": 0.1, "the_hole_as_it_relaxed_in_HSE06_directly,_with_that_method's_lengths_and_spins": {"its_anions": [{"atom": "O", "its_metals_(and_how_many_O_each_has)": "Ga at 1.86 Å (5 O), Ga at 1.93 Å (5 O)", "spin": 0.66}], "atoms_with_at_least_0.1_of_the_hole's_spin": [{"atom": "O", "its_metals_(and_how_many_O_each_has)": "Ga at 1.86 Å (5 O), Ga at 1.93 Å (5 O)", "spin": 0.66, "is_the_defect's_own_atom": true}, {"atom": "O", "its_metals_(and_how_many_O_each_has)": "Ga at 1.97 Å (5 O), Ga at 2.03 Å (5 O), Ga at 2.07 Å (5 O), In at 2.35 Å (6 O)", "spin": 0.27, "from_the_first_Å": 2.25, "is_the_defect's_own_atom": false}], "from_the_chosen_site_Å": 5.26, "from_the_other_charges'_forms_Å": {"0": 7.3, "−2": 2.8}, "film's_change": {"furthest_move": "O by 1.25 Å", "move_over_0.5_Å": "3 O, 1 Ga and 1 In", "bonds_broken": "1 In–O and 4 Ga–O", "bonds_made": "2 In–O and 2 Ga–O"}, "formation_energy_eV": {"HSE06, relaxed": -0.1}}}, {"charge": "−2", "starting_structures": "48", "it_is": "an oxide ion", "its_anions": [{"atom": "O", "its_metals_(and_how_many_O_each_has)": "Ga at 1.85 Å (4 O), In at 2.10 Å (4 O), In at 2.11 Å (6 O)", "Bader_charge_e": -1.3}], "from_the_chosen_site_Å": 5.74, "film's_change": {"furthest_move": "O by 1.30 Å", "move_over_0.5_Å": "4 O, 2 In and 1 Ga", "bonds_broken": "4 In–O and 3 Ga–O", "bonds_made": "2 In–O and 3 Ga–O"}, "atoms_within_3.5_Å_xyz": "O 0.00 0.00 0.00; Ga -0.26 -1.74 0.56; In -0.71 1.61 1.15; In 1.71 0.81 -0.93; O 0.85 0.97 2.36; O -0.09 -2.58 -1.04; O 0.27 2.15 -1.74; O -2.70 -0.88 -0.67; O 1.03 -2.25 1.79; O 0.87 -0.21 -2.93; O -1.74 -1.85 1.76; O -2.66 0.99 1.58; O 1.94 2.62 0.12; Ga 1.46 -0.73 2.86; Ga -0.42 1.19 -3.06; Ga 0.33 -1.96 -2.73; O 3.46 -0.10 -0.39", "its_own_atoms'_wavenumbers_cm⁻¹": [650, 498, 293], "formation_energy_eV": {"r²SCAN": -1.7, "HSE06": -1.9, "DD-PBE0": -2.93, "HISS": -2.84, "HSE06, relaxed": -2.0}, "of_which_the_images'_correction_in_r²SCAN_eV": 0.4, "to_add_for_a_free_energy_eV": {"against": "0.2 bar of O₂"}}], "between_the_charges'_forms_in_r²SCAN_Å": {"0 and −1": 7.3, "0 and −2": 5.6, "−1 and −2": 2.8}, "levels_from_the_conduction_edge_eV": {"(0/−2)": {"r²SCAN": -1.38, "HSE06": -1.57, "DD-PBE0": -2.08, "HISS": -2.0}, "(0/−1)": {"r²SCAN": -1.35, "HSE06": -1.31, "DD-PBE0": -1.81, "HISS": -1.65}, "(−1/−2)": {"r²SCAN": -1.41, "HSE06": -1.82, "DD-PBE0": -2.34, "HISS": -2.36, "HSE06, relaxed": -1.89}}, "those_levels_over_the_valence_edge_eV": {"(0/−2)": {"r²SCAN": 0.77, "HSE06": 1.7, "DD-PBE0": 2.38, "HISS": 2.27}, "(0/−1)": {"r²SCAN": 0.8, "HSE06": 1.95, "DD-PBE0": 2.64, "HISS": 2.62}, "(−1/−2)": {"r²SCAN": 0.74, "HSE06": 1.44, "DD-PBE0": 2.11, "HISS": 1.91, "HSE06, relaxed": 1.43}}, "correlation_energy_U,_the_second_electron's_level_less_the_first's_eV": {"r²SCAN": -0.06, "HSE06": -0.51, "DD-PBE0": -0.53, "HISS": -0.7}, "stablest_of_these_charges_at_the_conduction_edge,_before_any_hop": {"r²SCAN": "−2", "HSE06": "−2", "DD-PBE0": "−2", "HISS": "−2"}, "those_methods_agree_on_it": true, "notes": ["At charge 0, relaxing in HSE06 led to another structure, with a move of 0.7 Å, so that has no value.", "At charge −1, the film doesn't go back once the defect is undone, but in r²SCAN stays 0.11 eV over where it began.", "At charge −2, the film doesn't go back once the defect is undone, but in r²SCAN stays 0.11 eV over where it began."], "note_on_the_runs": "A run of rough relaxations has up to four, with the time of all and the steps of the longest.", "run_times": ["rough r²SCAN relaxations of a search, in our DFT code, 57 runs (180 to 181 atoms): 130 to 2,086 s each on 4 vCPUs (AMD EPYC, Intel Xeon).", "relaxations with a learned potential, and not DFT, 2 runs (181 atoms): 8 s each on one shared H100.", "r²SCAN relaxation and single point, in our DFT code, 12 runs (180 to 181 atoms): 184 to 542 s each on 8 vCPUs (AMD EPYC, Intel Xeon).", "single points in HSE06, DD-PBE0, HISS, with the search for lower states, in our DFT code, 7 runs (180 to 181 atoms): 38 to 112 s each on one H100.", "HSE06 relaxation and single point, in our DFT code, 9 runs (180 to 181 atoms): 21 to 62 s each on one H100.", "r²SCAN force constants by finite differences, in our DFT code, 4 runs (180 to 181 atoms): 187 to 602 s each on 8 vCPUs (AMD EPYC, Intel Xeon).", "the molecule O₂ in each method, in our DFT code (2 atoms): 52 s on one H200.", "rough r²SCAN relaxations of a search, in our DFT code (180 atoms): 43 s on 8 vCPUs (AMD EPYC).", "single points in r²SCAN, HSE06, DD-PBE0, HISS, with the search for lower states, in our DFT code (180 atoms): 133 s on one H100.", "single points in HSE06, with the search for lower states, in our DFT code (180 atoms): 40 s on one H100."]}